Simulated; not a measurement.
{"series": "Knocking atoms off bare MgO(100), then modified (O replaced by 2 F: 16 in the cell, or 11.4 per nm²), along the normal", "what_changes": "the kicked atoms", "about": "These values are gathered from the members' own records, and the series may have further members that aren't given here. A pair of members is compared in the methods that have both. The methods disagree on it if two put it in opposite orders, each by more than any stated margin, and it's otherwise too close to tell if one is within that margin. Signs are counted likewise. A percentage is null where the mean size is within the margin. Agreement between methods doesn't show that they're right.", "quantities": [{"quantity": "the least kick that takes it off, in eV", "methods_and_checks": ["Molecular dynamics in r²SCAN in VASP, on few k-points, with each threshold found to within 3%. Where surfaces are compared, each has one site, chosen for its few bonds to the host, and beside a foreign atom if any is. It needn't be the easiest site. A group's atoms all get the same velocity, and the threshold for a recoil of just one of them could be quite different. A sample was searched again in other functionals. Three thresholds in r²SCAN were checked against electron-beam damage. A threshold's largest part is the energy to free an atom, which was checked by 24 elements' cohesive energies, without zero-point or spin–orbit terms. In r²SCAN those are a mean of 0.36 eV (6%) off, and the differences between elements 0.51 eV (25%), of which 94% have the right sign. The three thresholds meet the marks that were set beforehand, and those differences miss theirs, of 20%. Neither check has a surface of this sort, so it's unchecked."], "members": [{"member": "Mg from atom 39, with 5 bonds to F", "r²SCAN": 15.5}, {"member": "MgF from atom 39, with 5 bonds to F and Mg", "r²SCAN": 13.3}, {"member": "MgF₄ from atom 39, with 8 bonds to F and Mg", "note": "Its own record lists doubts.", "r²SCAN": 23.2}, {"member": "O from atom 43, with 4 bonds to Mg", "note": "It probably has to squeeze past another atom.", "r²SCAN": 13.6}]}, {"quantity": "the frozen removal energy, in eV", "methods_and_checks": ["In VASP, on few k-points. The energy to take the kicked atoms far away with every atom frozen, theirs and the slab's, as single points on the r²SCAN structure. The slab and the free atoms are each neutral, and each the lowest that a few starting spins led to. The other methods start from r²SCAN's electronic states, and only rVV10 has long-range dispersion. Nothing relaxes, so it's more than a desorption energy. It can't be measured."], "members": [{"member": "Mg from atom 39, with 5 bonds to F", "r²SCAN": 13.93, "r²SCAN+rVV10": 14.05, "PBEsol": 12.95, "RPBE": 11.81, "HSE06": 14.74}, {"member": "MgF from atom 39, with 5 bonds to F and Mg", "r²SCAN": 10.69, "r²SCAN+rVV10": 10.87, "PBEsol": 10.0, "RPBE": 8.98, "HSE06": 11.09}, {"member": "MgF₄ from atom 39, with 8 bonds to F and Mg", "note": "Its own record lists doubts.", "r²SCAN": 18.55, "r²SCAN+rVV10": 18.91, "PBEsol": 17.39, "RPBE": 15.98, "HSE06": 18.63}, {"member": "O from atom 43, with 4 bonds to Mg", "r²SCAN": 9.77, "r²SCAN+rVV10": 9.84, "PBEsol": 9.76, "RPBE": 8.97, "HSE06": 9.29}], "agreement": {"margin": 0.1, "all methods": {"on_each_member's_sign": {"agree": 4, "disagree": 0}, "on_each_pair's_order": {"agree": 5, "disagree": 0, "too_close_to_tell": 1}}, "r²SCAN+rVV10 against r²SCAN": {"on_each_member's_sign": {"agree": 4, "disagree": 0}, "on_each_pair's_order": {"agree": 6, "disagree": 0}, "mean_difference": 0.183, "mean_absolute_difference_as_percent_of_the_mean_size": 1.4, "mean_absolute_difference_in_changes_between_members_as_percent_of_their_mean_size": 3.1}, "PBEsol against r²SCAN": {"on_each_member's_sign": {"agree": 4, "disagree": 0}, "on_each_pair's_order": {"agree": 6, "disagree": 0}, "mean_difference": -0.71, "mean_absolute_difference_as_percent_of_the_mean_size": 5.4, "mean_absolute_difference_in_changes_between_members_as_percent_of_their_mean_size": 12.6}, "RPBE against r²SCAN": {"on_each_member's_sign": {"agree": 4, "disagree": 0}, "on_each_pair's_order": {"agree": 5, "disagree": 0, "too_close_to_tell": 1}, "mean_difference": -1.8, "mean_absolute_difference_as_percent_of_the_mean_size": 13.6, "mean_absolute_difference_in_changes_between_members_as_percent_of_their_mean_size": 19.3}, "HSE06 against r²SCAN": {"on_each_member's_sign": {"agree": 4, "disagree": 0}, "on_each_pair's_order": {"agree": 6, "disagree": 0}, "mean_difference": 0.202, "mean_absolute_difference_as_percent_of_the_mean_size": 3.3, "mean_absolute_difference_in_changes_between_members_as_percent_of_their_mean_size": 14.2}}}]}